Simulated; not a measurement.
{"formula": "LiYbSb", "space_group": "Pnma", "property": "Bader charges", "method": {"name": "r²SCAN, with Bader's analysis of the density", "program": "our DFT code", "known_error": "In our tests on over 100 crystals, our DFT code's and VASP's mean charges of an element differed by 0.01 e in the median, and by about 0.3 e at most, in perchlorates, where our DFT code's match a calculation with all the electrons."}, "notes": ["A Bader charge is not an oxidation state: in a salt it's usually smaller, and in an alloy it also counts how the atoms share the space.", "Our own script averages the atoms' charges, and gives any maximum of the density on a bond between two like atoms of a non-metal or metalloid to those atoms.", "Electrons between the atoms, as in an electride, count as an atom's unless the density has a maximum there.", "The values leave out spin–orbit coupling.", "The remaining notes are on the crystal's structure and ground state.", "r²SCAN binds trivalent Yb too weakly, by about 0.6 eV for each Yb atom beyond its usual error, and divalent YbCl₂ by 0.4, in our tests against measurement."], "caution": "The crystal's structure or ground state is in some doubt; see the notes after the results.", "structure": {"cell": {"a": 7.495, "b": 4.609, "c": 8.221}, "sites": [["Li", "4c", 0.1583, 0.25, 0.0741], ["Yb", "4c", 0.009, 0.25, 0.7072], ["Sb", "4c", 0.267, 0.25, 0.4033]], "relaxed_in": "r²SCAN", "starting_structure": "a calculated one from the Materials Project"}, "values": {"mean_charges_e": {"Li": 0.85, "Yb": 1.32, "Sb": -2.17}, "mean_basin_volumes_Å3": {"Li": 3.7, "Yb": 19.1, "Sb": 48.2}}, "ground_state": {"method": "r²SCAN", "program": "our DFT code", "energy_above_hull_meV_per_atom": 0, "magnetic_order": "none"}, "notes_on_the_results": {"notes": ["The remaining notes are on the crystal's structure and ground state.", "r²SCAN puts ytterbium's filled 4f states too high, which often closes a gap. In that functional the crystal's electrons nearly fill whole bands, so the real one may well be a semiconductor.", "Spin–orbit coupling takes the ground state's density of states at the Fermi level from 0.26 to 5.15 per eV per atom. So large a change may come from a sharp peak, and is then unreliable."]}, "run_times": {"this_property": ["Our DFT code, r²SCAN single point with Bader charges (12 atoms, 320 k-points): 21 s on 16 vCPUs (AMD EPYC)."]}}